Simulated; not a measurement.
{"film": "HfN", "face": "HfN(100)", "precursor": "HfI4", "co_reactants": ["(CH3)3CNH2"], "about": "A calculated cycle of thermal atomic layer deposition (ALD), in growth on one face of the film itself, so it says nothing of nucleation on another material. Its values are calculated, and use a measurement only where they say so. The precursor and the process may never have been tried, and volatility wasn't calculated. * marks an adsorbed species, (g) a gas and (s) a solid. Formulas show which atoms are joined, and no multiple bonds.", "caveat": "In rev-vdW-DF2's tests of this slab with Cl, CO and an adatom, a finer k-mesh than the energies' moved an energy of adsorption by up to 0.02 eV (1.1%), a wider cell (where the site was the same) by 0.01 eV (0.6%), and more held layers by 0.07 eV (3.0%), where the percentages are of those energies' mean size. Its low work function can bring the program's warning of density in the vacuum, but 7.5 Å more vacuum moved the energies of NH₃, NH₂ and Br by at most 0.001 eV (0.1% of their binding). Vibrations are taken on a rigid slab, so by the reduced mass the stretch of a bond to one of its N, other than H's, can be a quarter or more too low.", "series": ["Thermal ALD on HfN(100) with (CH3)3CNH2, in which the metal's precursor changes", "Thermal ALD on HfN(100) from HfI4, in which the co-reactant changes", "Thermal ALD from HfI4 and (CH3)3CNH2, in which the film or its face changes"], "conditions": "HfI4 at 10 Pa for 2 s, then (CH3)3CNH2 at 100 Pa for 10 s, each followed by 5 s in vacuum.", "method": {"slab": "The slab was cut from the crystal at rev-vdW-DF2's lattice (a = 4.529 Å), and is 6.9 Å thick, with its lowest 50% of atoms held and Hf and N outermost. In rev-vdW-DF2 it had the lowest surface energy of 6 endings with the film's own formula, of 6 low-index faces that aren't polar, each in its smallest cell.", "dft": "Plane-wave PAW DFT in our DFT code. Each adsorbed fragment and each step was calculated alone on a slab about 11 to 14 Å wide. Learned potentials proposed poses and paths, and rev-vdW-DF2 gave the structures and the adsorbates' harmonic vibrations. r²SCAN+rVV10, optB88-vdW and RPBE are single points on those. optB88-vdW is close kin to rev-vdW-DF2, so their agreement shows little. RPBE has no dispersion, and can leave a molecule unbound on those structures, which acts as a false barrier to its landing, so its kinetics means little for bulky precursors.", "network": "The steps were listed by rule: the loss of each ligand, the scissions of small fragments, chosen transfers of H and of ligands, and the ways to volatile products. A step outside that list may be faster. A metal complex or silane that any of our cycles doses is taken only in the pose in which it lands, even where a step makes it on the face. Some have a form that is lower by 0.2 to about 2 eV, so such a step can be far too slow. A larger ligand breaks down only by the one or two routes that a rough search with the learned potential PET-MAD found easiest, and takes H in one order. That choice matters: for one Ru precursor, adding other cycles' carbon fragments cut the growth 7 to 600 times, and the precursor's own deposition thousands of times. On a nitride the metal can also take one NH3, or a fragment of it, which may have fewer H as ligands leave. It keeps that while its other ligands leave in one assumed order. The metal and its N then join a nitride as at a kink, bare or with one adsorbed O, or in the further run with one halogen, and nitrides can grow in every run. No N bridges two adsorbed metal atoms, and the slab's own N can be bonded to, but leaves only by way of the solid. An amine or a hydrazine gives the metal N only by breaking on the face. For crowding, species with only N, H and the metal count as a co-reactant's, whichever reactant brought their N.", "rates": "Harmonic transition-state theory, on the adsorbates' own modes less a saddle's lowest, with those under 50 cm⁻¹ raised to that, and ideal gases with their full entropy. There's no tunnelling, and equivalent paths count once. Diffusion and a molecule's landing in its adsorbed state are assumed to have no barrier. An atom joins or leaves a solid, with no barrier, as a bare adatom. On a flat face a lone one usually lies well above the solid, so the last ligand may leave more easily at a real step or island. A metal atom can also do so with one of the face's O, as at a kink, and in a further run with one halogen. Either can give etching, which may or may not be real. Where DFT's layers of a compound film's own elements, or of Al or Zn, gather into islands, atoms also pass straight between those and the solids, which can speed etching as well as growth, though a step's values are a lone adatom's. Other atoms first have to leave theirs.", "simulation": "Our own mean-field rate equations, with 15 sites a nm² and nothing fitted to measurements, ran from the clean face for up to 100 cycles. Residues can go on building up for thousands, so even a growth that isn't marked as still changing may later fall, or stop. By-products never return, one with a metal, Si or B but no C or H leaves no faster than its vapour pressure in that functional allows (where it isn't also a reactant, and the calculated solids and 100 Pa of O2 can make it up; RPBE's is often many powers of ten above the others', and can give false etching), and the face keeps its structure. In a cycle, residues stay on top and block the face, and a solid that their chemical potentials favour is only noted. The precursor was also run by itself, on the steps that all its cycles on this face share, and once more with its metal's carbides, nitrides, oxides and phosphides free to grow and one atomic layer of the film within reach. Any carbon of its own can also become graphite, with no barrier, in a third such run, and in no other. In those three its own O, and its N except on a nitride, are crowded as its other fragments are. No other solid has a surface of its own, so the model can miss the growth of an oxide that ends a real window. The cycles ended sooner only where they repeated exactly, or were very slow to integrate. Any others are marked as still changing if their deposit varied by over 5% plus 0.005 atoms a nm² in the last 30, unless they swing. A swing's mean can depend on the time steps. The metal and each calculated compound of the film's two elements can grow, with no barrier to nucleation or to mixing, though a bare metal atom reaches a compound only through its pure solid, and one atomic layer of the earlier film can react in each cycle, or in the whole of a reactant's run by itself. Many windows rest on that depth. Bare foreign adatoms that are under 1e-20 a site name no solid, unless the face also holds islands of them, or bare carbon chains.", "crowding": "A fragment's binding weakens as in DFT's layers of it, or of one with the same two or more atoms other than H, and steeply beyond the densest, which a small cell can make too sharp for a large ligand. Any other, and NH3, is raised by the layer's spreading pressure times its van der Waals footprint, and if it's volatile by at most its binding. Any attraction in DFT's layers is left out, unless single atoms gather into islands. A gas with a calculated vapour pressure counts as volatile above 1e-4 Pa, a sharp switch that can itself start or stop the growth. Only this cycle's own layers lend their curves, so another cycle on this face may crowd the same fragment differently. A molecule that may lie on top of the layer takes almost no room, so one that evaporates slowly can pile up past a layer. A metal complex's saddle is raised as its reactants are, and any other by the mean of its two sides. There are no hydrogen bonds between unlike species, so NH3 and H2O are hindered too much. In 5678 of our rev-vdW-DF2 calculations of a fragment or a saddle in a layer of another, made after this rule was chosen, the mean rise was 0.52 eV, and 0.80 eV by this rule, whose mean error was 0.50 eV (77% of the rises' mean size). 40% of those layers were of O, CO, Cl or F, and 75% on pure metals. A full layer can jam, since a step's products need their whole size in it, which can give a false lack of growth. Growth can be very sensitive to those sizes: making one residue 7% smaller cut one cycle's a hundredfold, and giving fragments that differ only in H their own sizes, in place of one, moved some onsets by over 200 K, in several functionals alike. The model also assumes that H crowds only H, that bare metal atoms crowd only each other, that a co-reactant's own O, N, halogen, Si, B, Al or Zn species crowd only each other (but for O beside a halide or oxide precursor), and that all the rest crowd each other. In DFT's layers those groups do crowd each other. The assumption stands in for a real layer's defects and for reactions on top of it, so the groups' amounts can add up to more than a real face holds. One further run has a single group. Where a layer was calculated in two cells, and its lone fragment binds more strongly in the wider one than in the narrower, that gain is left out, as is any smaller repulsion."}, "checks_against_measurements": ["This model missed our pass mark against published processes (70% of each outcome right, and temperatures within 50 K, better than guessing their median and 75% in order). So did an earlier version, whose cases guided its changes. It ran at its own doses, on flat faces, and is fitted to no case, but wasn't built blind to any. Growth counted, self-limited or not, at any temperature that the paper tried, unless one foreign solid stayed favoured. The figures are rev-vdW-DF2's. Its new cases are too few for a pass. Of 6 processes that grew the metal, it grew it in 3, but all of those are just old cases with one more dose. In 6 that grew an oxide or a nitride, it grew no metal, but nothing else either. For 7 precursors, its temperatures of decomposition were a mean 219 K from the published ones (42% of the absolute temperature; +162 K with its sign), or 120 K (23%; +40 K) if their carbon can become graphite, against 85 K for guessing their median. Many of the published ones are only upper bounds, and one is disputed. On the old cases, which are no test of the changes, it grew the metal in 19 of the 24 that did (RPBE in 4, and rev-vdW-DF2 in 2 if every adsorbate crowds every other), and wrongly in 3 of the 11 that didn't. It was off by 78 K (16%; +58 K) in 18 lowest reported temperatures of growth, against 47 K for guessing, and by 267 K (50%; +255 K) in 8 of decomposition, or 126 K (24%; +37 K) with graphite, against 86 K. Temperatures outside 50 to 650 °C count as those ends, and without graphite 9 of the 15 precursors didn't decompose below 650 °C. Most of the processes that grew the metal burn the ligands of Ru, Rh or Ir, and none confirms the model's growth from a chloride, or of a silicide or an aluminide.", "The model also missed our pass mark on published processes for Co, Cu, Ni, Pt, W and four nitrides, with no silicide or aluminide among them. They were listed beforehand, but the model was then changed after runs on closely related cycles, and a few weren't calculated. In rev-vdW-DF2 it grew the metal in 13 of 15 that did (7 if every adsorbate crowds every other, and 4 in RPBE), though two of those were only a Cu precursor's own decomposition. The count stayed at 13 until more of nitrogen's steps were added, which made it 14, but that came after these results had been seen, so the gain is no test. It grew the metal in just 2 of 12 more that had been set aside as poorer tests. It grew a conducting nitride in 2 of 10 that did, and only from 450 °C. Of 28 that gave an oxide, another nitride or nothing, it wrongly grew the conductor in 11 (4 with that crowding), and nothing in 14. With O₂ or O₃ as the only co-reactant, all 12 processes of Co, Cu, Ni and W really gave oxides, but it gave the metal in 7. It was off by a mean 122 K (23% of the absolute temperature; +89 K with its sign) in 11 lowest reported temperatures of growth, most of all on the nitrides, against 79 K for guessing their median. In 11 temperatures of decomposition, many only bounds and none on Cu or Ni, it was off by 264 K (51%; +264 K), or 135 K (26%; +84 K) with graphite, against 66 K. Those figures count as 650 °C the 2 that didn't grow below that, and the 7 that didn't decompose (1 with graphite).", "Against the tabulated enthalpies of 26 whole reactions of 12 precursors (halides, carbonyls and RuO₄), for each molecule of precursor, the mean absolute error was 1.57 eV (47% of the mean size) in rev-vdW-DF2, 1.59 (47%) in r²SCAN+rVV10, 1.94 (57%) in optB88-vdW and 1.76 (52%) in RPBE. Every one was too far uphill in every method, so the methods' spread doesn't show this error. VASP repeated three of them in all but RPBE, and was a further 0.05 to 0.36 eV uphill (2% to 13% of the error). In rev-vdW-DF2, 93 differences between them of over 0.3 eV (5.1 on average) were 15% off, and 95% had the right sign. So rev-vdW-DF2 missed our pass mark (0.5 eV and 15%). For 3 that burn two precursors' ligands, the mean absolute error was 5.53 eV (8.9% of the mean size) in rev-vdW-DF2, 4.46 (7.1%) in r²SCAN+rVV10, 5.67 (9.1%) in optB88-vdW and 4.88 (7.8%) in RPBE. So rev-vdW-DF2 missed our pass mark (the same).", "Against 15 barriers of small molecules on Ru, Rh, Ir and NiAl, derived from measurements (three are those of functionals that match molecular beams, one of them RPBE), the mean absolute error was 0.41 eV (46% of the mean size) in rev-vdW-DF2, 0.50 (55%) in r²SCAN+rVV10, 0.35 (39%) in optB88-vdW and 0.16 (18%) in RPBE. On average rev-vdW-DF2 put the 7 from the gas 0.56 eV (77%) too low, the 5 splittings on the surface 0.29 eV (31%) too low and the 3 recombinations 0.28 eV (22%) too high. In rev-vdW-DF2, 29 differences between them of over 0.2 eV (0.87 on average) were 58% off, and 86% had the right sign. So rev-vdW-DF2 missed our pass mark (0.2 eV and 25%, with differences under 50% off and 85% right in sign). RPBE met it. Trends between faces are barely tested. No measured case had a halogen, a precursor or a large ligand, or was on Mo or a silicide.", "Against 9 binding energies of H, O and small molecules on Ru, Rh and Ir, derived from measurements, the mean absolute error was 0.33 eV (29% of the mean size) in rev-vdW-DF2, 0.49 (43%) in r²SCAN+rVV10, 0.33 (29%) in optB88-vdW and 0.29 (25%) in RPBE. In rev-vdW-DF2, all of them were too strong. RPBE's error is mostly that of NH₃ and two alkanes, which it binds too weakly or not at all. In rev-vdW-DF2, 7 differences between them of over 0.2 eV (0.61 on average) were 25% off, and 100% had the right sign. So rev-vdW-DF2 missed our pass mark (0.2 eV and 25%, with differences under 50% off and 85% right in sign). Trends between faces are barely tested. No measured case had a halogen, a precursor or a large ligand, or was on Mo or a compound."], "this_network": {"fragments": 103, "steps": {"with a saddle": 171, "with no saddle on their lowest proposed path": 2, "with an estimated top": 16, "dropped, since a fragment of theirs falls apart by itself": 3, "left out for want of a value": 5}, "layers": 13, "left_out": ["Hf(NH2)(HI)I* → Hf(NH2)I* + HI*", "Hf(NH2)I4* + H* → Hf(NH2)I3* + HI*", "Hf(NH2)I2* + H* → Hf(NH2)I* + HI*", "Hf(NH)I2* → Hf(HI)NI*", "Hf(NH2)I* → Hf(HI)(NH)*"]}, "how_steps_are_given": "Each functional's list is the reaction energy and the barrier (electronic, in eV), and log10 of the rate constant per second at 200, 300 and 400 °C. All are for the bare face, and count from reactants that lie apart, so crowding changes them. A rate is the constant times each reactant's coverage, and a landing's is for one site at its dose's pressure. The bonds and the prefactor are rev-vdW-DF2's, and the prefactor goes with the electronic barrier at 300 °C. The lists of fastest steps rank only scissions, chosen transfers and desorption, and not additions or most other reverse steps, which may be faster.", "cycle": {"simulation": "rev-vdW-DF2's at 400 °C", "outcome": "no growth of HfN", "route": "A closed route for one unit of film, which doesn't run at any useful rate. It's pieced together from the commonest steps in any of that simulation's cycles, with a preference for taking up a co-reactant and for ordinary by-products.", "net": {"reaction": "HfI4(g) + 3/2 (CH3)3CNH2(g) → HfN(s) + CH3C(CH2)CH3(g) + 1/2 CH3C(CH3)NH(g) + 1/2 CH3I(g) + 7/2 HI(g)", "electronic energy, and free energy at 200, 300 and 400 °C with each gas at 1 bar, in eV": {"rev-vdW-DF2": [3.4, 0.82, 0.41, -0.01], "r²SCAN+rVV10": [3.8, 1.22, 0.81, 0.39], "optB88-vdW": [3.49, 0.91, 0.5, 0.09], "RPBE": [3.64, 1.06, 0.65, 0.23]}, "agreement": "The functionals agree on the sign at 300 °C, where they differ by up to 0.40 eV, or 68% of its mean size."}, "doses": [{"dose": "HfI4", "sum": "HfI4(g) → HfI4*", "steps": [{"step": "HfI4(g) → HfI4*", "rev-vdW-DF2": [-4.8, 0.0, 3.5, 3.4, 3.4], "r²SCAN+rVV10": [-5.5, 0.0, 3.5, 3.4, 3.4], "optB88-vdW": [-4.97, 0.0, 3.5, 3.4, 3.4], "RPBE": [-2.73, 0.0, 3.5, 3.4, 3.4]}]}, {"dose": "(CH3)3CNH2", "sum": "HfI4* + 3/2 (CH3)3CNH2(g) → HfN(s) + CH3C(CH2)CH3(g) + 1/2 CH3C(CH3)NH(g) + 1/2 CH3I(g) + 7/2 HI(g)", "steps": [{"step": "(CH3)3CNH2(g) → (CH3)3CNH2*", "times": "3/2", "rev-vdW-DF2": [-1.27, 0.0, 5.0, 4.9, 4.9], "r²SCAN+rVV10": [-1.45, 0.0, 5.0, 4.9, 4.9], "optB88-vdW": [-1.4, 0.0, 5.0, 4.9, 4.9], "RPBE": [-0.29, 0.0, 3.3, 3.0, 2.8]}, {"step": "(CH3)3CNH2* → (CH3)3CNH* + H*", "times": "1/2", "rev-vdW-DF2": [-0.41, 0.98, 3.6, 5.2, 6.3], "r²SCAN+rVV10": [-0.73, 0.95, 4.0, 5.4, 6.5], "optB88-vdW": [-0.58, 1.03, 3.1, 4.8, 5.9], "RPBE": [-0.6, 1.08, 2.6, 4.3, 5.5], "bonds_at_the_saddle": "N–H 1.47 Å", "log10_prefactor": 13.8}, {"step": "(CH3)3CNH2* → CH3C(CH3)CH3* + NH2*", "rev-vdW-DF2": [-0.75, 1.32, 1.0, 3.2, 4.7], "r²SCAN+rVV10": [-1.1, 1.2, 2.2, 4.2, 5.6], "optB88-vdW": [-0.92, 1.23, 1.9, 3.9, 5.4], "RPBE": [-0.69, 1.32, 0.9, 3.1, 4.7], "bonds_at_the_saddle": "C–N 2.26 Å", "log10_prefactor": 14.8}, {"step": "(CH3)3CNH* → CH3C(CH3)NH* + CH3*", "times": "1/2", "rev-vdW-DF2": [0.05, 1.37, -0.9, 1.6, 3.3], "r²SCAN+rVV10": [-0.26, 1.42, -1.5, 1.1, 2.9], "optB88-vdW": [-0.11, 1.35, -0.7, 1.7, 3.4], "RPBE": [0.03, 1.45, -1.8, 0.8, 2.6], "bonds_at_the_saddle": "C–C 2.26 Å", "log10_prefactor": 13.6}, {"step": "CH3C(CH3)CH3* → CH3C(CH2)CH3* + H*", "rev-vdW-DF2": [0.32, 1.36, 0.0, 2.3, 4.0], "r²SCAN+rVV10": [0.04, 1.48, -1.3, 1.3, 3.1], "optB88-vdW": [0.18, 1.35, 0.1, 2.4, 4.1], "RPBE": [0.25, 1.46, -1.1, 1.4, 3.2], "bonds_at_the_saddle": "C–H 1.79 Å", "log10_prefactor": 14.3}, {"step": "CH3C(CH2)CH3* → CH3C(CH2)CH3(g)", "rev-vdW-DF2": [0.9, 0.9, 7.3, 9.0, 10.1], "r²SCAN+rVV10": [1.37, 1.37, 2.3, 4.8, 6.6], "optB88-vdW": [1.1, 1.1, 5.1, 7.2, 8.6], "RPBE": [0.03, 0.03, 13.0, 13.1, 13.1], "log10_prefactor": 16.9}, {"step": "CH3C(CH3)NH* → CH3C(CH3)NH(g)", "times": "1/2", "rev-vdW-DF2": [1.78, 1.78, -0.9, 2.4, 4.6], "r²SCAN+rVV10": [2.24, 2.24, -5.8, -1.7, 1.2], "optB88-vdW": [1.99, 1.99, -3.1, 0.5, 3.1], "RPBE": [0.85, 0.85, 9.0, 10.5, 11.6], "log10_prefactor": 18.0}, {"step": "HfI4* + NH2* → Hf(NH2)I4*", "rev-vdW-DF2": [0.08, 1.1, 1.3, 3.4, 4.8], "r²SCAN+rVV10": [0.12, 1.2, 0.2, 2.4, 4.0], "optB88-vdW": [0.09, 1.09, 1.4, 3.4, 4.8], "RPBE": [-0.14, 0.92, 3.2, 4.9, 6.1], "bonds_at_the_saddle": "Hf–N 2.95 Å", "log10_prefactor": 13.0}, {"step": "Hf(NH2)I4* → Hf(NH2)I3* + I*", "rev-vdW-DF2": [-0.9, 0.28, 9.5, 10.1, 10.4], "r²SCAN+rVV10": [-1.03, 0.25, 9.8, 10.3, 10.6], "optB88-vdW": [-0.92, 0.23, 10.0, 10.5, 10.8], "RPBE": [-0.88, 0.28, 9.6, 10.1, 10.5], "bonds_at_the_saddle": "Hf–I 4.20 Å", "log10_prefactor": 12.5}, {"step": "Hf(NH2)I3* → Hf(NH)I3* + H*", "rev-vdW-DF2": [-0.27, 1.35, 0.5, 2.7, 4.3], "r²SCAN+rVV10": [-0.5, 1.38, 0.1, 2.4, 4.0], "optB88-vdW": [-0.42, 1.34, 0.6, 2.8, 4.4], "RPBE": [-0.41, 1.42, -0.2, 2.1, 3.8], "bonds_at_the_saddle": "N–H 1.49 Å", "log10_prefactor": 14.6}, {"step": "Hf(NH)I3* → HfNI3* + H*", "rev-vdW-DF2": [0.37, 1.78, -4.8, -1.7, 0.5], "r²SCAN+rVV10": [0.14, 1.79, -5.0, -1.9, 0.3], "optB88-vdW": [0.22, 1.76, -4.5, -1.5, 0.6], "RPBE": [0.23, 1.84, -5.4, -2.2, 0.0], "bonds_at_the_saddle": "N–H 1.55 Å", "log10_prefactor": 13.9}, {"step": "HfNI3* → HfNI2* + I*", "rev-vdW-DF2": [0.21, 0.32, 9.0, 9.6, 10.0], "r²SCAN+rVV10": [0.19, 0.36, 8.6, 9.3, 9.7], "optB88-vdW": [0.19, 0.3, 9.2, 9.8, 10.2], "RPBE": [-0.06, 0.26, 9.6, 10.1, 10.5], "bonds_at_the_saddle": "Hf–I 4.90 Å", "log10_prefactor": 12.4}, {"step": "HfNI2* → HfNI* + I*", "rev-vdW-DF2": [0.4, 0.73, 5.0, 6.4, 7.3], "r²SCAN+rVV10": [0.23, 0.61, 6.3, 7.4, 8.2], "optB88-vdW": [0.31, 0.66, 5.7, 6.9, 7.8], "RPBE": [0.19, 0.73, 4.9, 6.3, 7.3], "bonds_at_the_saddle": "Hf–I 3.66 Å", "log10_prefactor": 12.8}, {"step": "HfNI* → HfN* + I*", "rev-vdW-DF2": [0.33, 0.46, 7.4, 8.3, 8.9], "r²SCAN+rVV10": [0.35, 0.54, 6.5, 7.6, 8.3], "optB88-vdW": [0.3, 0.44, 7.6, 8.5, 9.0], "RPBE": [0.22, 0.47, 7.3, 8.2, 8.8], "bonds_at_the_saddle": "Hf–I 5.57 Å", "log10_prefactor": 12.3}, {"step": "HfN* → HfN(s), as at a kink, with no saddle by assumption", "reaction_energy_eV": {"rev-vdW-DF2": -3.27, "r²SCAN+rVV10": -3.31, "optB88-vdW": -3.12, "RPBE": -2.89}}, {"step": "CH3* + I* → CH3I(g)", "times": "1/2", "note": "No minimum was found for CH3I*, whose pieces stand for it.", "rev-vdW-DF2": [3.27, 3.27, -19.9, -13.9, -9.8], "r²SCAN+rVV10": [3.92, 3.92, -26.8, -19.6, -14.6], "optB88-vdW": [3.51, 3.51, -22.4, -16.0, -11.5], "RPBE": [2.87, 2.87, -15.6, -10.4, -6.7], "log10_prefactor": 14.8}, {"step": "H* + I* → HI(g)", "times": "7/2", "note": "No minimum was found for HI*, whose pieces stand for it.", "rev-vdW-DF2": [2.96, 2.96, -15.9, -10.6, -6.8], "r²SCAN+rVV10": [3.54, 3.54, -22.1, -15.7, -11.1], "optB88-vdW": [3.18, 3.18, -18.3, -12.5, -8.5], "RPBE": [2.68, 2.68, -13.0, -8.2, -4.7], "log10_prefactor": 15.4}]}]}, "competing_reactions": {"fastest_steps_of_each_reactant_and_ligand": {"HfI4*": [{"step": "HfI4* → HfI3* + I*", "rev-vdW-DF2": [0.51, 0.72, 5.1, 6.5, 7.4], "r²SCAN+rVV10": [0.3, 0.59, 6.5, 7.6, 8.4], "optB88-vdW": [0.45, 0.67, 5.7, 7.0, 7.9], "RPBE": [0.16, 0.63, 6.1, 7.3, 8.1], "bonds_at_the_saddle": "Hf–I 4.25 Å", "log10_prefactor": 12.8}, {"step": "HfI4* + H* → HfI3* + H* + I*", "note": "No minimum was found for HI*, whose pieces stand for it.", "rev-vdW-DF2": [0.51, 2.67, -14.4, -9.5, -6.1], "r²SCAN+rVV10": [0.3, 2.96, -17.6, -12.1, -8.3], "optB88-vdW": [0.45, 2.74, -15.2, -10.2, -6.6], "RPBE": [0.16, 2.6, -13.7, -8.9, -5.5], "bonds_at_the_saddle": "Hf–I 4.86 Å, I–H 1.79 Å", "log10_prefactor": 13.9}, {"step": "HfI4* → HfI4(g)", "rev-vdW-DF2": [4.8, 4.8, -31.9, -23.2, -17.1], "r²SCAN+rVV10": [5.5, 5.5, -39.3, -29.3, -22.3], "optB88-vdW": [4.97, 4.97, -33.6, -24.6, -18.3], "RPBE": [2.73, 2.73, -9.8, -4.9, -1.5], "log10_prefactor": 19.1}], "(CH3)3CNH2*": [{"step": "(CH3)3CNH2* → (CH3)3CNH2(g)", "rev-vdW-DF2": [1.27, 1.27, 4.2, 6.4, 7.9], "r²SCAN+rVV10": [1.45, 1.45, 2.3, 4.8, 6.5], "optB88-vdW": [1.4, 1.4, 2.9, 5.3, 6.9], "RPBE": [0.29, 0.29, 13.0, 13.1, 13.1], "log10_prefactor": 17.6}, {"step": "(CH3)3CNH2* → (CH3)3CNH* + H*", "values": "as above"}, {"step": "(CH3)3CNH2* → CH3C(CH3)CH3* + NH2*", "values": "as above"}]}, "the_precursor_alone": {"about": "One dose and purge of the precursor on the clean face at 400 °C, in rev-vdW-DF2's simulation.", "gases_given_off_less_taken_up_per_nm2": {"HfI4(g)": -1.8}, "left_on_each_nm2": {"HfI4*": 1.7, "I*": 0.52, "Hf*": 0.13}, "one_of_its_routes": "HfI4(g) → HfI4*", "steps": [{"step": "HfI4(g) → HfI4*", "values": "as above"}]}, "by_thermodynamics": {"about": "Each reactant's most favourable overall reaction by itself or with the film, whatever its rate, among the calculated solids and this network's gases, by rev-vdW-DF2's free energy at 300 °C.", "HfI4": "none", "(CH3)3CNH2": {"reaction": "3 HfN(s) + (CH3)3CNH2(g) → Hf3N4(s) + 5/4 C(s) + 11/4 CH4(g)", "electronic energy, and free energy at 200, 300 and 400 °C with each gas at 1 bar, in eV": {"rev-vdW-DF2": [-1.44, -2.64, -2.84, -3.03], "r²SCAN+rVV10": [-1.83, -3.02, -3.22, -3.42], "optB88-vdW": [-1.67, -2.86, -3.06, -3.26], "RPBE": [-1.28, -2.48, -2.68, -2.87]}, "agreement": "The functionals agree on the sign at 300 °C, where they differ by up to 0.54 eV, or 18% of its mean size."}}, "decomposition_in_the_gas": {"method": "Single points in Gaussian bases in our DFT code, on PBE0-D3(BJ) structures, for the single steps that a search with the learned potential OrbMol-v2 found likeliest. Saddles have transition-state theory's rates, and bonds that break without one a ceiling, from rejoining at every collision. The rates are for 10 Pa of the vapour in 100 Pa of N2, and are forward ones alone, so less is lost where the products rejoin. Surfaces, chains and routes of several steps aren't counted, and can be far faster. Against 5 measured rates of silanes' and aluminium alkyls' eliminations at high pressure, the rates were off by a mean factor of 18.1 in ωB97M-V, 19.8 in PBE0-D3(BJ) and 86.0 in r²SCAN-D4. As free-energy barriers, in ωB97M-V, 8 differences between them of over 0.2 eV (0.68 on average) were 29% off, and 100% had the right sign. So ωB97M-V missed our pass mark (tenfold, with differences under 50% off and 85% right in sign). No transition metal's rate was checked, nor the slowing at low pressure. These rates aren't in the simulation.", "HfI4": {"fastest_at_400_°C": "HfI4 → HfI3 + I", "log10 of a ceiling on the calculated channels' forward rate per second at 200, 300 and 400 °C": {"ωB97M-V": [-20.1, -14.1, -10.0], "PBE0-D3(BJ)": [-21.8, -15.4, -11.1], "r²SCAN-D4": [-21.5, -15.2, -10.9], "ωB97M(2)": [-22.6, -16.1, -11.7], "CCSD(T)": [-22.4, -15.9, -11.5]}}, "(CH3)3CNH2": {"fastest_at_400_°C": "(CH3)3CNH2 → CH3C(CH3)NH2 + CH3", "log10 of a ceiling on the calculated channels' forward rate per second at 200, 300 and 400 °C": {"ωB97M-V": [-17.9, -11.6, -7.0], "PBE0-D3(BJ)": [-16.1, -9.9, -5.6], "r²SCAN-D4": [-13.8, -7.9, -3.9], "ωB97M(2)": [-18.6, -12.3, -7.6], "CCSD(T)": [-18.3, -11.8, -7.1]}}}}, "simulated_growth": {"about": "Simulated every 25 °C. Growth is the metal's atoms a nm² in the last cycle, and counts from 0.15. It's unlimited, as in chemical vapour deposition, if it's over 30 or if a dose of the precursor by itself still deposits over a quarter as much after 200 to 1,900 s of it, on the shared steps, which lack any traps or routes that this cycle's add. That deposit may then still be changing, by tenfold or more. What one reactant deposits otherwise is named at about that share, and etching is a net loss of the metal. Such rates assume an endless supply of gas. Self-limited growth needn't be saturated, since the cycle may clear the residues that stop a reactant by itself. A window is where growth is self-limited, the metal's share of the deposit is within 9 at.% of the film's, the precursor doesn't go on depositing with its residues, and no foreign solid is named. One is named only if it's favoured at the end of every dose (in unlimited growth, of the precursor's), among the elements and the incomplete set of compounds, nearly all binary, that were calculated. The face also has to hold over one atom a nm² of each of its foreign elements, even if only in whole ligands, so a solid may be favoured within a window too. Of several, the one that gains most for each of its atoms is named, though another may be more stable. Here a deposit with over 7 N for 6 Hf is off the film's composition too, since Hf3N4 would otherwise count as HfN. All four functionals put every checked deposition from a halide, a carbonyl or RuO4 too far uphill, by about half of its enthalpy's mean size, so a lack of growth, or etching, may be false even where they agree.", "doubt": "On a nitride the model has only some of the states through which a real cycle may run, and the metal has to lose its halogens and organic ligands before it joins the film. That can decide the outcome, so a lack of growth may be false.", "rev-vdW-DF2": {"outcomes": {"50 to 475 °C": "no growth of HfN", "500 to 625 °C": "no growth of HfN, with solid C favoured", "650 °C": "unlimited growth, with solid C favoured"}, "°C": [100, 150, 200, 250, 300, 350, 400], "Hf in a cycle": [0, 0, 0, 0, 0, 0, 0], "N in a cycle": [0, 0, 0, 0, 0, 0, 0], "Hf from the precursor alone": [0, 0, 0, 0, 0, 0, 0], "still_changing_in_the_last_cycle": "500 to 575 °C", "at_400_°C_where_the_cycles_give_no_growth": {"left_on_each_nm2": {"HfI4*": 1.5, "I*": 0.85, "Hf*": 0.13, "CHCCH*": 0.051}, "most_limiting_step": "None was confirmed. Making (CH3)3CNH2* → CH3C(CH3)CH3* + NH2* ten times faster both ways raises the growth a few cycles later from 0.00089 to 0.008, the most of 32 tried that pile up no residue, but that gain fades. Over the last 20 of 200 more cycles the mean growth is 0.0013 with that haste, and 0.00088 without. No other step was followed so long."}}, "r²SCAN+rVV10": {"outcomes": {"50 to 450 °C": "no growth of HfN", "475 to 650 °C": "no growth of HfN, with solid C favoured"}, "°C": [100, 150, 200, 250, 300, 350, 400], "Hf in a cycle": [0, 0, 0, 0, 0, 0, 0], "N in a cycle": [0, 0, 0, 0, 0, 0, 0], "Hf from the precursor alone": [0, 0, 0, 0, 0, 0, 0], "still_changing_in_the_last_cycle": "575 to 650 °C", "at_400_°C_where_the_cycles_give_no_growth": {"left_on_each_nm2": {"HfI4*": 1.5, "I*": 1.2, "Hf*": 0.27}, "most_limiting_step": "HfI4* → HfI4(g), in the dose and purge of (CH3)3CNH2. Its barrier on the bare face is 5.50 eV. Made ten times faster both ways, it raises the growth a few cycles later from 0.00035 to 0.0011, the most of 28 tried that pile up no residue. Over the last 20 of 200 more cycles the mean growth is 0.0011 with that haste, and 0.00036 without."}}, "optB88-vdW": {"outcomes": {"50 to 475 °C": "no growth of HfN", "500 to 650 °C": "no growth of HfN, with solid C favoured"}, "°C": [100, 150, 200, 250, 300, 350, 400], "Hf in a cycle": [0, 0, 0, 0, 0, 0, 0.006], "N in a cycle": [0, 0, 0, 0, 0, 0, 0.006], "Hf from the precursor alone": [0, 0, 0, 0, 0, 0, 0], "still_changing_in_the_last_cycle": "500 and 550 to 575 °C", "at_400_°C_where_the_cycles_give_no_growth": {"left_on_each_nm2": {"I*": 3.6, "HfI4*": 0.49, "Hf*": 0.24}, "most_limiting_step": "None was confirmed. Making (CH3)3CNH2* → CH3C(CH3)CH3* + NH2* ten times faster both ways raises the growth a few cycles later from 0.0058 to 0.023, the most of 27 tried that pile up no residue, but that gain fades. Over the last 20 of 200 more cycles the mean growth is 0.00038 with that haste, and 0.00079 without. No other step was followed so long."}}, "RPBE": {"outcomes": {"50 to 650 °C": "no growth of HfN"}, "°C": [100, 150, 200, 250, 300, 350, 400], "Hf in a cycle": [0, 0, 0, 0, 0, 0, 0], "N in a cycle": [0, 0, 0, 0, 0, 0, 0], "Hf from the precursor alone": [0, 0, 0, 0, 0, 0, 0], "at_400_°C_where_the_cycles_give_no_growth": {"left_on_each_nm2": {"I*": 4.9, "Hf*": 0.56}}}, "rev-vdW-DF2, if every adsorbate crowds every other": {"50 to 500 °C": "no growth of HfN", "525 to 625 °C": "no growth of HfN, with solid C favoured", "650 °C": "unlimited growth, with solid C favoured"}, "rev-vdW-DF2, if a metal atom can join or leave the film with one halogen, as at a kink": {"50 to 475 °C": "no growth of HfN", "500 to 625 °C": "no growth of HfN, with solid C favoured", "650 °C": "self-limited growth, with solid C favoured"}}, "one_simulated_cycle": {"about": "Cycle 100 of rev-vdW-DF2's simulation at 400 °C, on each nm². Only the largest amounts are given.", "doses": [{"dose": "HfI4", "gases_given_off_less_taken_up": {"HfI4(g)": -0.0086}, "left_after_its_purge": {"HfI4*": 1.5, "I*": 0.85, "Hf*": 0.13, "CHCCH*": 0.051}, "change_in_solids": {}}, {"dose": "(CH3)3CNH2", "gases_given_off_less_taken_up": {"(CH3)3CNH2(g)": -0.042, "CH3C(CH3)NH(g)": 0.041, "H2(g)": 0.039, "CH3(g)": 0.012, "C2H4(g)": 0.0095, "HfI4(g)": 0.0089}, "left_after_its_purge": {"HfI4*": 1.5, "I*": 0.85, "Hf*": 0.13, "CHCCH*": 0.051}, "change_in_solids": {}}]}, "simulated_window_up_to_400_°C": {"rev-vdW-DF2": "none", "r²SCAN+rVV10": "none", "optB88-vdW": "none", "RPBE": "none", "agreement": "No functional has one.", "rev-vdW-DF2, if every adsorbate crowds every other": "none", "rev-vdW-DF2, if the steps whose tops weren't found have no barrier": "none", "rev-vdW-DF2, if a metal atom can join or leave the film with one halogen, as at a kink": "none"}}